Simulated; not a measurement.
{"material": "amorphous SiO₂/largely crystalline HfO₂ with an oxide layer of 75% Bi and 25% La", "family": "dipole layers between amorphous silica and largely crystalline hafnia", "design": {"dopant": "La", "codopant": "Bi", "share": 75}, "added_cations_1e14_per_cm2": {"Bi": 5.44, "La": 1.81}, "method": "Learned potentials made this structure. NEP89 quenched the two films, and PET-MAD relaxed them, and then, with every mass set to 25 u, melted the middle of the stack at 5000 K, held it at 3200 K for 4.5 ps, cooled it to 1400 K in 9 ps and then to 100 K, and relaxed it. r²SCAN at 500 eV (PAW, Γ point, dipole correction) then relaxed it for up to 12 steps, towards 0.12 eV/Å. Atoms tagged 0 stayed where the potentials put them, and those tagged 2 moved as one body. The undoped stacks' and crystalline oxides' values were calculated beforehand in the DFT code, with the same PAW files. A threshold shift is the vacuum step of a blank, which is the same stack with a layer of HfO₂, less this stack's.", "check_against_measurements": "This method missed its check: for six elements, differences between mean shifts were 0.32 V off, where 0.25 was allowed and predicting no change gives 0.44. That supports a large change's direction, and not its size. The other quantities are unchecked. No measured shift was compared for Bi.", "limits": "There is no silicon channel, gate metal or fixed charge, and the layer was put at the interface by hand. The potentials have no explicit long-range electrostatics. PET-MAD's energies favour large dipoles more than r²SCAN's do, so it probably exaggerates differences between layers. The slab's free faces can set its gap. The melt's height is fixed by an assumed volume for each oxide, which the added thickness mostly repeats.", "note": "This is one small glass. Its step scatters from glass to glass by 0.6 to 1.2 V, depending on the layer, so only the mean of many is a prediction. A state's shares are as the DFT code divides it among the atoms, and another division would give other shares.", "zero_of_the_shifts": "The blank only adds HfO₂ to HfO₂, which should shift nothing, yet its vacuum step lies 0.26 ± 0.05 V from that of the stack with no layer, for an unknown cause. So the zero of these shifts is unsure by about that much, and those from the blank were mostly more negative than the measured ones.", "threshold_shift_of_all_cells_V": {"mean": -0.705, "standard_error": 0.06, "cells": 126, "mean_from_the_stack_with_no_layer": -0.448}, "r2SCAN": {"vacuum_step_hafnia_less_silica_eV": 0.179, "slab_gap_eV": 3.338, "highest_filled_state_shares": {"Si": 0.0, "O": 0.76, "Hf": 0.03, "Bi": 0.2, "La": 0.01}, "lowest_empty_state_shares": {"Si": 0.02, "O": 0.46, "Hf": 0.03, "Bi": 0.46, "La": 0.03}, "threshold_shift_V": -1.974, "largest_force_left_eV_per_angstrom": 0.112, "dopants": {"Bi": {"effective_coordination_number": 3.75, "oxygen_bond_angstrom": 2.187, "share_of_its_oxygens_on_Si": 0.17, "share_of_its_oxygens_on_Hf": 0.72}, "La": {"effective_coordination_number": 4.32, "oxygen_bond_angstrom": 2.366, "share_of_its_oxygens_on_Si": 0.1, "share_of_its_oxygens_on_Hf": 0.7}}, "Si_O_Si_bridges": 46, "oxygens_on_one_Si": 4, "O_O_bonds": 0}, "structure_from_the_learned_potentials": {"cell_angstrom": [10.5, 10.5, 30.0], "elements": "Si O O Si O O Si O O O O O O O O O O O Si Si O Si O O O O Si Si O O Si O O Si Si O Si O Si Si O O O O Si Si O O O O O O O Si Si O O O Si Si Si O O Si O O O Si O O O Si O O O O Hf O O O O Hf O O O O Hf O O O O O O Hf O Hf O O Hf O O O O Hf Hf Hf Hf Hf O Hf Hf Hf Hf O Hf Hf Hf O Hf O O O O Hf O Hf O O O O O O O O O O Hf O O Hf O Hf O O O O O Bi O Bi La Bi O O Bi O La Bi O O Bi O O O", "tags": "00100110100011011001000010011011101100100111100001101101110010010111010111121121111211222212122221221222112121112122112211122111221212221122211211111111111111111111", "positions_angstrom": [[9.808, 4.388, 6.294], [6.827, 3.411, 8.088], [9.546, 7.313, 12.275], [0.954, 9.727, 6.741], [6.502, 7.398, 5.745], [5.033, 6.599, 10.037], [2.991, 4.541, 9.547], [2.878, 5.903, 8.65], [8.595, 7.96, 9.966], [0.759, 0.532, 5.756], [5.803, 4.938, 6.297], [9.678, 7.114, 7.749], [3.653, 7.591, 12.06], [3.76, 1.585, 11.795], [9.866, 4.404, 7.909], [3.309, 8.443, 9.571], [8.996, 1.418, 12.271], [4.779, 7.23, 7.582], [6.358, 0.833, 6.729], [7.872, 0.37, 12.942], [8.28, 4.0, 5.9], [10.03, 7.358, 6.186], [0.396, 3.266, 5.801], [7.738, 0.859, 7.628], [6.43, 4.434, 10.399], [0.888, 8.255, 6.06], [6.811, 3.658, 6.491], [8.286, 7.973, 11.53], [4.96, 9.852, 11.129], [4.859, 0.7, 7.445], [10.451, 4.219, 9.415], [1.375, 6.34, 12.336], [3.454, 5.787, 13.878], [3.263, 0.778, 7.88], [5.825, 3.317, 9.363], [3.209, 4.979, 11.134], [3.914, 7.117, 8.926], [10.159, 9.804, 7.763], [5.249, 0.972, 11.387], [6.037, 6.415, 6.941], [4.265, 3.652, 8.907], [9.845, 4.762, 12.93], [5.821, 1.865, 10.128], [1.548, 3.818, 9.395], [2.956, 6.081, 12.371], [0.844, 1.93, 6.606], [7.196, 6.24, 8.099], [6.655, 10.052, 5.748], [10.175, 5.834, 5.619], [0.98, 1.498, 11.201], [10.26, 5.545, 10.365], [2.39, 1.992, 7.169], [2.38, 9.871, 11.537], [2.468, 0.914, 11.002], [7.415, 8.677, 6.143], [7.933, 9.4, 12.176], [9.636, 3.085, 10.265], [3.011, 0.931, 9.472], [9.21, 0.554, 8.275], [8.287, 7.394, 8.517], [9.872, 1.622, 10.914], [6.299, 2.237, 5.885], [8.869, 8.301, 5.498], [3.608, 8.91, 11.103], [10.222, 1.77, 7.806], [5.51, 5.313, 12.588], [6.396, 1.032, 12.535], [5.95, 5.815, 11.102], [7.6, 8.695, 7.785], [9.236, 0.528, 9.891], [2.43, 9.941, 7.409], [10.37, 5.936, 11.964], [9.434, 3.991, 17.011], [9.628, 7.916, 20.606], [4.294, 5.589, 18.796], [6.136, 8.932, 24.491], [6.097, 4.073, 19.165], [2.609, 7.943, 20.653], [2.638, 8.935, 24.492], [9.548, 5.398, 20.735], [8.124, 0.282, 14.494], [9.668, 9.398, 19.074], [0.638, 1.035, 15.648], [4.383, 6.53, 22.488], [2.601, 2.668, 20.632], [6.143, 0.152, 20.694], [4.381, 2.532, 24.064], [9.634, 6.494, 24.449], [0.885, 9.254, 22.679], [2.635, 3.68, 24.502], [0.923, 5.464, 18.884], [6.132, 1.239, 24.435], [5.152, 6.362, 16.034], [2.635, 10.369, 22.959], [0.877, 1.284, 22.479], [6.137, 10.37, 22.962], [4.381, 1.279, 22.479], [9.61, 0.132, 20.818], [9.636, 10.374, 22.965], [9.636, 8.937, 24.497], [0.882, 0.254, 18.894], [4.386, 9.252, 22.673], [7.885, 1.283, 22.483], [4.386, 7.786, 24.069], [0.868, 1.561, 20.404], [7.915, 1.562, 20.352], [0.882, 2.532, 24.069], [2.593, 4.136, 19.15], [6.13, 3.68, 24.492], [0.855, 6.829, 20.37], [7.758, 4.866, 16.505], [9.725, 4.127, 19.068], [7.888, 7.786, 24.07], [4.02, 0.377, 18.735], [6.133, 5.12, 22.968], [2.633, 5.121, 22.975], [4.335, 6.862, 20.395], [4.348, 3.027, 18.893], [0.885, 7.788, 24.074], [9.633, 1.241, 24.44], [0.91, 2.939, 18.774], [2.618, 0.125, 20.86], [7.878, 3.038, 18.905], [9.635, 5.124, 22.976], [7.888, 6.532, 22.487], [2.538, 9.423, 19.147], [6.142, 5.402, 20.758], [9.667, 2.686, 20.588], [7.886, 4.006, 22.682], [7.889, 9.255, 22.677], [2.666, 5.38, 20.824], [2.635, 6.493, 24.445], [7.378, 5.773, 14.617], [2.631, 1.238, 24.43], [0.884, 4.007, 22.687], [6.138, 6.49, 24.44], [7.893, 6.814, 20.27], [9.679, 9.613, 16.965], [4.38, 4.003, 22.677], [7.883, 2.534, 24.069], [9.632, 3.683, 24.501], [4.34, 1.549, 20.361], [6.12, 2.64, 20.625], [0.881, 6.535, 22.491], [7.058, 6.908, 11.626], [6.087, 7.908, 20.429], [0.886, 8.192, 18.794], [7.878, 4.071, 13.208], [8.005, 8.223, 18.766], [3.327, 6.584, 17.072], [8.906, 1.431, 16.437], [6.158, 9.424, 18.848], [4.116, 8.127, 18.634], [2.93, 4.398, 16.939], [0.699, 9.434, 15.623], [2.387, 9.671, 16.885], [4.466, 3.792, 15.326], [2.468, 1.419, 16.934], [7.841, 3.225, 15.087], [7.813, 5.554, 18.556], [5.597, 6.953, 14.073], [6.134, 3.955, 17.042], [3.76, 1.784, 15.354], [8.15, 0.432, 18.66]]}, "structure_after_r2SCAN": {"cell_angstrom": [10.5, 10.5, 30.0], "elements": "Si O O Si O O Si O O O O O O O O O O O Si Si O Si O O O O Si Si O O Si O O Si Si O Si O Si Si O O O O Si Si O O O O O O O Si Si O O O Si Si Si O O Si O O O Si O O O Si O O O O Hf O O O O Hf O O O O Hf O O O O O O Hf O Hf O O Hf O O O O Hf Hf Hf Hf Hf O Hf Hf Hf Hf O Hf Hf Hf O Hf O O O O Hf O Hf O O O O O O O O O O Hf O O Hf O Hf O O O O O Bi O Bi La Bi O O Bi O La Bi O O Bi O O O", "tags": "00100110100011011001000010011011101100100111100001101101110010010111010111121121111211222212122221221222112121112122112211122111221212221122211211111111111111111111", "positions_angstrom": [[9.808, 4.388, 6.294], [6.827, 3.411, 8.088], [9.462, 7.24, 12.3], [0.954, 9.727, 6.741], [6.502, 7.398, 5.745], [5.013, 6.576, 10.022], [2.972, 4.533, 9.527], [2.878, 5.903, 8.65], [8.612, 7.89, 9.968], [0.759, 0.532, 5.756], [5.803, 4.938, 6.297], [9.678, 7.114, 7.749], [3.633, 7.557, 12.038], [3.732, 1.582, 11.771], [9.866, 4.404, 7.909], [3.284, 8.431, 9.556], [8.945, 1.367, 12.26], [4.779, 7.23, 7.582], [6.358, 0.833, 6.729], [7.784, 0.303, 12.84], [8.28, 4.0, 5.9], [10.03, 7.358, 6.186], [0.396, 3.266, 5.801], [7.738, 0.859, 7.628], [6.422, 4.427, 10.364], [0.888, 8.255, 6.06], [6.811, 3.658, 6.491], [8.238, 7.918, 11.52], [4.913, 9.838, 11.066], [4.859, 0.7, 7.445], [10.437, 4.201, 9.423], [1.33, 6.398, 12.272], [3.361, 5.668, 13.817], [3.263, 0.778, 7.88], [5.814, 3.311, 9.351], [3.157, 4.957, 11.111], [3.914, 7.117, 8.926], [10.159, 9.804, 7.763], [5.203, 0.944, 11.316], [6.037, 6.415, 6.941], [4.265, 3.652, 8.907], [9.895, 4.684, 12.933], [5.785, 1.84, 10.067], [1.534, 3.802, 9.358], [2.893, 6.069, 12.336], [0.844, 1.93, 6.606], [7.196, 6.24, 8.099], [6.655, 10.052, 5.748], [10.175, 5.834, 5.619], [0.952, 1.482, 11.203], [10.23, 5.517, 10.366], [2.39, 1.992, 7.169], [2.349, 9.851, 11.513], [2.434, 0.892, 10.996], [7.415, 8.677, 6.143], [7.884, 9.394, 12.0], [9.622, 3.051, 10.251], [2.993, 0.926, 9.466], [9.21, 0.554, 8.275], [8.287, 7.394, 8.517], [9.843, 1.596, 10.924], [6.299, 2.237, 5.885], [8.869, 8.301, 5.498], [3.574, 8.882, 11.098], [10.222, 1.77, 7.806], [5.469, 5.216, 12.538], [6.342, 1.021, 12.451], [5.915, 5.789, 11.091], [7.6, 8.695, 7.785], [9.231, 0.507, 9.881], [2.43, 9.941, 7.409], [10.337, 5.888, 11.981], [8.884, 3.416, 16.728], [9.097, 7.167, 20.267], [3.802, 4.805, 18.448], [5.581, 8.156, 24.139], [5.568, 3.299, 18.85], [2.065, 7.181, 20.313], [2.083, 8.159, 24.141], [9.013, 4.66, 20.408], [7.908, 0.01, 14.369], [9.134, 8.638, 18.721], [0.229, 0.386, 15.402], [3.828, 5.754, 22.137], [2.048, 1.915, 20.243], [5.599, -0.62, 20.322], [3.826, 1.756, 23.713], [9.08, 5.718, 24.098], [0.33, 8.478, 22.328], [2.08, 2.904, 24.151], [0.405, 4.704, 18.543], [5.577, 0.463, 24.084], [5.107, 5.558, 15.907], [2.08, 9.593, 22.608], [0.322, 0.508, 22.128], [5.582, 9.594, 22.611], [3.826, 0.503, 22.127], [9.066, -0.628, 20.462], [9.081, 9.598, 22.614], [9.081, 8.161, 24.146], [0.347, -0.498, 18.53], [3.831, 8.476, 22.322], [7.33, 0.507, 22.132], [3.832, 7.01, 23.718], [0.328, 0.793, 20.054], [7.391, 0.806, 20.03], [0.327, 1.756, 23.718], [2.058, 3.368, 18.772], [5.575, 2.904, 24.141], [0.321, 6.076, 20.027], [7.205, 4.338, 16.276], [9.198, 3.405, 18.791], [7.333, 7.01, 23.718], [3.49, -0.407, 18.387], [5.578, 4.344, 22.617], [2.078, 4.345, 22.623], [3.797, 6.087, 20.061], [3.824, 2.248, 18.548], [0.33, 7.012, 23.723], [9.078, 0.465, 24.088], [0.333, 2.178, 18.388], [2.07, -0.638, 20.496], [7.388, 2.279, 18.584], [9.08, 4.348, 22.624], [7.333, 5.756, 22.136], [1.989, 8.636, 18.793], [5.575, 4.641, 20.435], [9.146, 1.937, 20.278], [7.331, 3.23, 22.331], [7.334, 8.479, 22.326], [2.146, 4.603, 20.448], [2.08, 5.717, 24.094], [7.39, 5.592, 14.541], [2.076, 0.462, 24.079], [0.329, 3.231, 22.336], [5.583, 5.714, 24.088], [7.339, 6.09, 19.974], [9.137, 8.929, 16.632], [3.825, 3.227, 22.326], [7.328, 1.758, 23.718], [9.077, 2.907, 24.15], [3.797, 0.78, 20.016], [5.586, 1.869, 20.287], [0.326, 5.759, 22.14], [6.992, 6.888, 11.614], [5.535, 7.165, 20.086], [0.34, 7.426, 18.433], [7.834, 4.025, 13.046], [7.464, 7.475, 18.429], [3.05, 5.78, 16.656], [8.546, 0.938, 16.364], [5.62, 8.675, 18.49], [3.576, 7.344, 18.295], [2.563, 3.659, 16.493], [0.158, 8.792, 15.296], [1.889, 8.929, 16.536], [4.188, 2.955, 14.968], [2.103, 0.635, 16.623], [7.272, 2.912, 14.688], [7.221, 4.82, 18.314], [5.512, 6.653, 14.181], [5.699, 3.144, 16.738], [3.449, 0.967, 15.055], [7.621, -0.307, 18.328]]}, "run_times": ["melt and quench of 2 cells with the learned potential PET-MAD, 64 runs (164 atoms): 2,636 to 8,797 s each on 4 vCPUs (AMD EPYC, Intel Xeon).", "r²SCAN relaxation, 127 runs (164 atoms): 116 to 1,249 s each on 16 vCPUs (AMD EPYC, Intel Xeon).", "HSE06 single point, 4 runs (164 atoms): 659 to 1,110 s each on 16 vCPUs (Intel Xeon)."]}